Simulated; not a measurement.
{"formula": "Pd4Pt4Al", "space_group": "I4/mmm", "property": "optical response and colour of a metal", "method": {"name": "r²SCAN", "program": "dft", "known_error": "In our tests on 21 metals, its reflectance near 633 nm missed the measured one by 4 percentage points in the median, but by 19 to 28 in copper, TiN and AuAl₂, and in an earlier test by 38 in VN."}, "notes": ["The spectrum is that of independent particles, without local fields or spin–orbit coupling. The free electrons' damping isn't calculated, but taken as 0.1 eV. The transitions between bands are smeared by 0.1 eV, and their lifetimes, which would smooth peaks and dips, are left out.", "A reflectance is a flat surface's at normal incidence, and the colour is that of its mirror reflection in daylight. They and ε are means over polarisations. The film is free-standing and has that mean ε, and the sunlight is AM1.5G. The sphere is far smaller than the wavelength, and a value for a range is a mean over photon energy.", "The lowest plasmon is taken as the first energy at which ε₁ rises through zero with an ε₂ under 2, or under 5 if that zero is sharp. The strongest peak of energy loss can lie far higher. Over 8 eV ε₁ often grazes zero, so the plasmon can be many eV wide, and another zero could have counted. Its energy hasn't been tested against measurement."], "caution": "The crystal's structure or ground state is in some doubt; see the notes after the results.", "structure": {"cell": {"a": 8.27, "c": 3.917}, "sites": [["Pd", "8i", 0.3293, 0, 0], ["Pt", "8h", 0.3369, 0.3369, 0], ["Al", "2a", 0, 0, 0]], "relaxed_in": "r²SCAN", "starting_structure": "a calculated one from the Alexandria database"}, "values": {"unscreened_plasma_energy_of_free_electrons_eV": 5.87, "least_unscreened_plasma_energy_over_polarisations_eV": 5.81, "polarisation_of_plasmon_and_onset": "none, as they are those of the mean ε", "lowest_plasmon_eV": 22.44, "interband_onset_eV": null, "reflectance_percent": {"450 nm": 62, "550 nm": 68, "633 nm": 69, "650 nm": 69}, "permittivity_at_633_nm": {"ε1": -13, "ε2": 21}, "interband_ε2": {"0.5 eV": 106, "0.75 eV": 61, "1 eV": 43, "1.25 eV": 31, "1.5 eV": 27, "2 eV": 20, "3 eV": 11, "5 eV": 5.2}, "plasmonic_quality_−ε1/ε2_at_633_nm": 0.63, "colour_CIELAB": {"L*": 85, "a*": 0, "b*": 4, "C*": 4}, "sunlight_absorbed_by_an_opaque_piece_percent": 28, "daylight_through_a_10_nm_film_percent": 22, "width_of_hyperbolic_range_eV": 0.0, "absorption_of_a_small_sphere_in_water_um2_per_um3": {"400 to 700 nm": 16, "700 to 1350 nm": 3.3}, "mean_interband_ε2_from_800_to_2500_nm": 48}, "ground_state": {"method": "r²SCAN", "program": "dft", "energy_above_hull_meV_per_atom": 23, "magnetic_order": "none"}, "notes_on_the_results": {"notes": ["The free electrons' plasma energy is 5.87 eV (5.8 across c and 6.0 along c). The mean ε₁ first rises through zero at 7.03 eV, but with an ε₂ of 3.6 that is too damped to count as a plasmon. With such a loss a zero counts only if its width is under a fifth of its energy, and this one's width is more than that energy. The lowest zero that is sharp, or has little loss, is the plasmon at 22.44 eV.", "The mean ε₂ of the transitions between bands is already over 1 at 0.3 eV, the lowest energy that is looked at, so no onset is given. A clear window, in which it stays under 1 just above the plasmon, is looked for only where the plasmon lies under 5 eV.", "At 633 nm, depending on the polarisation, it reflects 67% across c and 72% along c, a contrast of 5 points.", "The absorption of a small sphere of it in water has no strong, clear peak between 0.5 and 5 eV, but rises to 95 μm² per μm³ by 5 eV. The sphere's plasmon needs ε₁ near −3.5 and a small ε₂.", "The remaining notes are on the crystal's structure and ground state.", "Another structure of this formula, one built by analogy with a form of Pd₄Pt₄Ga, in space group I4/mmm too but with its atoms arranged differently, lies 18 meV per atom below the crystal."]}, "run_times": {"this_property": ["r²SCAN single point with independent-particle optics (9 atoms, 648 k-points, 159 bands, k·p interpolation between the k-points): 2.2 min on 4 vCPUs (AMD EPYC)."]}}